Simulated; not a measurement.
{"formula": "SrMg2Au2Ge2", "space_group": "R-3m", "property": "relaxed structure and formation energy", "method": {"name": "r²SCAN", "program": "our DFT code", "known_error": "On alloys and other crystals with few anions or none in our tests, it missed measured formation enthalpies by 0.05 eV per atom and volumes by 1.5% on average. Its competing phases and elements may have used any of our builds. Put on one zero, their energies agreed within 0.13 meV per atom in nine of ten, but about one magnetic run in fifty ended in another state."}, "notes": ["A learned potential took the relaxation's first steps, and DFT finished it. No distortion of lower symmetry was looked for, except any that an order of spins or orbitals brings, so the crystal may be unstable against one.", "The values with spin–orbit coupling rest on a further run, with no atom moved. All the others leave it out. In our tests on six compounds, our DFT code and VASP differed by 0.01 eV per atom on average in the coupling's effect on the formation energy.", "The hull is built from a list of measured and predicted phases of these elements, in the same method. Most of those were relaxed by a learned potential and then loosely by DFT, which in a few left the potential's cell as it was.", "In our tests the cohesive energies of 22 transition metals missed by 0.4 eV per atom on average, and a compound carries its elements' errors in proportion.", "The states at the Fermi level are averaged over about 0.1 eV.", "The formation energy is relative to fcc Sr (ferromagnetic in r²SCAN, unlike the real metal; the moments lower that metal by about 8 meV per Sr atom), hcp Mg, fcc Au and diamond Ge.", "Our list of phases has no other structure of this formula, so none was compared."], "values": {"formation_energy_eV_per_atom": -0.574, "energy_above_hull_meV_per_atom": 34, "cohesive_energy_eV_per_atom": 3.41, "band_gap_eV": 0.0, "states_at_fermi_level_per_eV_per_atom": 0.29, "unenhanced_sommerfeld_coefficient_mJ_per_K2_per_mol_of_atoms": 0.69, "density_g_per_cm3": 7.34, "volume_Å3_per_atom": 21.84, "magnetic_order": "none", "formation_energy_with_spin_orbit_eV_per_atom": -0.595, "band_gap_with_spin_orbit_eV": 0.0, "states_at_fermi_level_with_spin_orbit_per_eV_per_atom": 0.3, "dimensions_of_bonding": 3, "is_polar": false, "nearest_neighbours_Å": {"Au–Ge": 2.59, "Mg–Au": 2.75, "Sr–Ge": 3.31}, "neighbours": {"Sr": "6 Ge at 3.31 Å, 6 Au at 3.65 Å and 2 Mg at 3.65 Å", "Mg": "4 Au (3 at 2.75 and 1 at 2.82 Å), 3 Ge at 2.97 Å, 3 Mg at 3.11 Å and 1 Sr at 3.65 Å", "Au": "3 Ge at 2.59 Å, 4 Mg (3 at 2.75 and 1 at 2.82 Å) and 3 Sr at 3.65 Å", "Ge": "3 Au at 2.59 Å, 3 Mg at 2.97 Å and 3 Sr at 3.31 Å"}, "lowest_mixture_of_other_formulas": [{"formula": "MgAu", "space_group": "Pm-3m", "share_of_atoms": 0.429, "formation_energy_eV_per_atom": -0.61, "structure_is_from": "the Materials Project"}, {"formula": "Sr2AuGe3", "space_group": "Fmmm", "share_of_atoms": 0.429, "formation_energy_eV_per_atom": -0.722, "structure_is_from": "OQMD"}, {"formula": "Mg2Ge", "space_group": "Fm-3m", "share_of_atoms": 0.107, "formation_energy_eV_per_atom": -0.351, "structure_is_from": "the Materials Project"}, {"formula": "Ge", "share_of_atoms": 0.036}], "energy_above_that_mixture_meV_per_atom": 34}, "structure": {"cell": {"a": 4.41, "c": 27.236}, "sites": [["Sr", "3a", 0, 0, 0], ["Mg", "6c", 0, 0, 0.1339], ["Au", "6c", 0, 0, 0.2375], ["Ge", "6c", 0, 0, 0.411]], "relaxed_in": "r²SCAN", "before_relaxation": {"source": "a calculated one from the Alexandria database", "space_group": "R-3m", "cell": {"a": 4.452, "c": 27.426}, "sites": [["Sr", "3a", 0, 0, 0], ["Mg", "6c", 0, 0, 0.1341], ["Au", "6c", 0, 0, 0.2379], ["Ge", "6c", 0, 0, 0.4102]]}}, "notes_on_the_results": {"notes": ["No moments survive from a start with parallel spins."]}, "run_times": {"relaxation_and_ground_state": ["The learned potential PET-MAD, first guess at the structure, which DFT may not use (7 atoms): 14 s on 4 vCPUs (AMD EPYC).", "Our DFT code, r²SCAN single point, 4 runs (7 atoms): from 7 s (256 k-points, light settings) to 11 s (722 k-points) on 4 vCPUs (AMD EPYC), summing to 36 s.", "Our DFT code, r²SCAN relaxation (7 atoms, 338 k-points, 5 steps): 8 s on 16 vCPUs (AMD EPYC).", "Our DFT code, r²SCAN single point with band energies (7 atoms, 392 k-points, bands at 156 k-points): 29 s on 4 vCPUs (Intel Xeon).", "Our DFT code, r²SCAN single point with density of states (7 atoms, 196 k-points, 1,568-point k-mesh for the density of states): 15 s on 4 vCPUs (Intel Xeon).", "Our DFT code, r²SCAN+SOC single point with density of states (7 atoms, 196 k-points, 1,568-point k-mesh for the density of states): 22 s on 16 vCPUs (AMD EPYC).", "Together these used 14 vCPU-minutes."]}}